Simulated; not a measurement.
{"material": "amorphous Hf₆₀Mg₂₃Ti₁₂Si₅ oxide", "nominal_atomic_percent": {"Hf": 21.66, "Mg": 8.3, "O": 63.9, "Si": 1.81, "Ti": 4.33}, "how_its_cells_were_made": "The learned potential PET-MAD-S 1.6 cooled 6 melts of about 99 atoms (starting temperature 3700 to 4300 K) at 82 to 94 K/ps, with its pressure corrected to DFT's, to 45% of their starting temperature, and then to 300 K in a few ps. VASP, in r²SCAN+rVV10 without spin, then relaxed each glass's atoms and volume at 0 K. Springs kept the hot anions from pairing. So fast a quench leaves more disorder than a real glass has, and the composition may really crystallise or unmix.", "cell": "Number 2 of 6. One cell's values scatter about the glass's.", "atoms_in_the_cell": {"Hf": 21, "Mg": 8, "O": 62, "Si": 2, "Ti": 4}, "structure": {"method": "A learned potential's quench, last relaxed in r²SCAN+rVV10 by our DFT code.", "cubic_cell_side_angstrom": 10.566, "positions_angstrom": {"Hf": [[1.19, 5.52, 2.92], [4.04, 3.42, 5.07], [8.93, 7.27, 8.8], [8.6, 6.47, 1.88], [7.13, 4.7, 5.17], [1.43, 1.84, 3.93], [3.73, 2.85, 1.43], [6.51, 2.39, 7.0], [5.77, 8.2, 2.64], [0.44, 9.17, 7.07], [0.94, 8.74, 3.37], [6.88, 0.58, 2.19], [9.77, 0.99, 1.46], [4.26, 10.39, 0.37], [8.47, 3.72, 9.46], [5.85, 9.36, 5.81], [10.1, 3.56, 5.79], [8.71, 0.46, 5.34], [8.72, 0.21, 9.11], [8.85, 7.45, 5.07], [3.47, 8.91, 8.35]], "Mg": [[5.15, 5.56, 0.91], [3.11, 7.84, 0.91], [1.72, 0.66, 9.55], [6.52, 8.21, 10.2], [0.59, 3.76, 0.72], [1.28, 6.37, 6.41], [0.37, 8.8, 0.22], [3.88, 10.56, 3.78]], "O": [[6.82, 4.41, 7.29], [1.92, 10.43, 3.92], [1.51, 7.4, 1.89], [0.7, 2.11, 2.11], [3.53, 2.13, 3.43], [2.01, 2.26, 8.33], [2.84, 1.34, 0.47], [10.05, 3.08, 7.92], [1.44, 4.42, 9.49], [7.85, 9.12, 5.58], [6.83, 0.57, 6.31], [0.63, 3.9, 4.15], [10.44, 1.59, 5.15], [10.18, 5.14, 1.72], [6.87, 6.66, 8.86], [2.06, 7.83, 7.37], [7.71, 2.45, 2.23], [0.03, 9.73, 1.95], [8.23, 2.71, 5.75], [7.63, 7.68, 3.34], [2.48, 2.2, 5.72], [1.23, 4.47, 6.84], [5.96, 2.99, 4.92], [4.64, 8.57, 9.98], [7.44, 4.5, 0.54], [4.13, 0.31, 8.75], [3.0, 4.8, 4.04], [4.32, 6.66, 2.51], [6.55, 6.92, 1.18], [6.21, 9.52, 1.15], [9.96, 7.28, 6.86], [4.41, 3.82, 10.27], [3.55, 6.27, 10.45], [4.53, 2.63, 7.07], [4.21, 5.55, 7.89], [4.85, 8.04, 4.57], [10.06, 7.02, 3.44], [8.06, 0.47, 0.5], [3.81, 9.35, 2.09], [7.55, 4.93, 3.12], [9.57, 0.11, 7.22], [7.59, 1.96, 8.69], [9.64, 2.75, 0.06], [7.09, 6.67, 5.98], [10.36, 8.73, 8.89], [5.4, 3.97, 2.12], [2.31, 9.29, 10.18], [8.65, 0.4, 3.3], [9.17, 7.52, 0.29], [5.12, 8.15, 7.3], [9.09, 5.24, 5.35], [1.99, 7.02, 4.54], [10.47, 0.32, 10.18], [4.14, 10.55, 5.93], [10.33, 9.12, 5.06], [9.36, 5.39, 9.02], [5.23, 1.37, 1.35], [1.96, 10.37, 7.62], [5.9, 10.16, 3.74], [7.73, 9.1, 8.93], [2.26, 4.29, 1.63], [5.04, 5.36, 5.32]], "Si": [[7.02, 3.86, 1.99], [1.03, 3.54, 8.19]], "Ti": [[5.87, 6.27, 7.43], [3.34, 4.94, 9.38], [3.27, 1.2, 7.13], [3.85, 6.46, 4.27]]}}, "density": {"method": "The volume that VASP's r²SCAN+rVV10 gave after the learned potential's quench.", "known_error": "It was 4% from the measured density (root mean square) in 45 oxide glasses and dense films.", "g_per_cm3": 7.3}, "thermal_conductivity": {"method": "Calculated by the harmonic theory of Allen and Feldman, in r²SCAN+rVV10 without spin, by our plane-wave PAW DFT code. That relaxed the cell's atoms again at its volume, to 0.003 eV/Å, and found its force constants by perturbation theory, at 500 eV and Γ. They were interpolated to 4×4×4 wavevectors, with the long-ranged forces of the Born charges. A mode's diffusivity sums its couplings to the others by the heat flux, and we gave that sum's delta function a Gaussian's standard deviation of 1.2 meV, which is four spacings of the lower half of the modes. The modes have Bose–Einstein statistics, and the structure is frozen at every temperature. Anharmonicity, the long free paths of sound waves, any electrons' heat and a film's interfaces are left out.", "known_error": "It usually reads low, and it failed its check on films. For about 55 bulk oxide glasses at room temperature, it gave a median 0.8 of the measured value, and 0.65 to 1.1 for eight in ten. About a quarter of those were measured as diffusivities, which we multiplied by our own heat capacities. For 19 oxide and nitride films the median was 0.8 too, but that range was 0.5 to 1.6, and it predicted the changes between one laboratory's films no better than assuming none. In–Zn and In–Ga–Zn oxides read 0.45 to 0.75, and no oxide of Hf or Zr could be checked. Other temperatures are nearly unchecked, and the cold values can be much lower still, as Si₃N₄'s was at 100 K.", "at_300_k_w_per_m_k": 0.846, "along_x_y_and_z_at_300_k_w_per_m_k": [0.849, 0.885, 0.804], "by_temperature_w_per_m_k": {"100 K": 0.392, "150 K": 0.559, "200 K": 0.686, "250 K": 0.779, "300 K": 0.846, "400 K": 0.93, "500 K": 0.978, "600 K": 1.01}}, "dielectric_response": {"method": "Perturbation theory in r²SCAN+rVV10 by our DFT code, on a shifted 2×2×2 mesh, with the ions' part from the harmonic modes at Γ. One soft mode can dominate that part in a cell.", "known_error": "These weren't themselves checked against measurements. In 356 oxide cells both constants were a median 2% above those of a method in VASP, whose static constant erred by about 25% against measured oxides. That one was 1.6 to 1.8 times too high for five of nine films with much La or Zr, and only 0.4 to 0.6 of the four highest measured constants, those of Nb₂O₅, SrTa₂O₆, LaLuO₃ and a bismuth borate.", "electronic_dielectric_constant": 4.06, "static_dielectric_constant": 19.3, "mean_born_charges_e": {"Hf": 4.95, "Mg": 2.17, "O": -2.37, "Si": 3.37, "Ti": 4.79}}, "run_times": ["r²SCAN+rVV10 relaxation, perturbation theory with a field and Allen–Feldman sums in our DFT code (97 atoms): 802 s on 16 vCPUs (Intel Xeon)."]}